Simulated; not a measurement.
{"material": "amorphous Ti₀.₇Hf₀.₃O₁.₄₅N₀.₃₆ on InGaSb₂", "family": "amorphous insulators on silicon, germanium and other cubic channels", "design": {"channel": "InGaSb2", "host": "Ti", "guest": "Hf", "share": 0.3, "nitrogen": 0.2}, "what": "one cell of amorphous Ti₀.₇Hf₀.₃O₁.₄₅N₀.₃₆", "formula": "Hf11Ti26N14O53", "method": "Quenched from the melt with the learned potential PET-MAD, which also gave the vibrations, and relaxed with its cell in r²SCAN (our DFT code). The gap with vibrations is from one snapshot, so its difference from the gap at rest is noisy. A gap is at Γ. It passes over one filled level for every 20 anions, and up to as many empty ones that are spread over fewer than ten atoms. The number of empty levels that are passed over is 0 in r²SCAN, 0 in HSE06, and in dielectric-dependent PBE0 0 at rest and 2 in the snapshot. So those four gaps may not all end on the same level. With no empty level passed over in each, and the same filled ones, the gaps would be 2.88, 3.83, 4.12 and 3.66 eV. Our DFT code is version 0.2.0, and VASP is version 6.6.1, in our patched build r10. PET-MAD gives forces in two ways, as the gradient of its energy and by a quicker direct prediction, which needn't agree with it. This cell was quenched with the gradient, and the glasses in the method's own check against measurements with the direct forces. The optical permittivity is from r²SCAN in VASP.", "check_against_measurements": {"summary": "This method failed its check, against internal photoemission from one group on 12 channels and photoemission from seven groups on silicon. Between channels, a change in the insulator's conduction edge over the channel's valence edge was 0.68 eV off (root mean square), where 0.5 was allowed and predicting no change gives 0.70. A change of insulator was 0.69 eV off for electrons, against 0.64, and 0.87 for holes, against 0.92. Without silica, both were about twice as far off as predicting no change. Against internal photoemission, the conduction edges of insulators other than silica lay 0.5 eV too low on silicon, on average, and 0.5 eV too high on germanium. Barriers for holes were 0.7 eV too high on average, and Al₂O₃'s and HfO₂'s on silicon 0.9 to 2.3 eV too high. Nine of the alloy channels weren't compared, SiGe among them. The channel's gap, which the barrier for electrons subtracts, is unchecked, as are the density, the permittivity and the bonds.", "properties": {}}, "caveats": ["By our own rule, a cell is partly crystallised if its cations' strongest Bragg peak is over half a perfect crystal's. Glassy ones have 0.15 to 0.4 of it, and some lie between.", "The hybrid's gaps of these glasses can miss those of real films by about 2 eV either way. Silica's is 9.9 eV against a measured 8.9 (Afanas'ev and Stesmans, 2000)."], "quench_ps": 14.4, "partly_crystallised": false, "density_g_cm3": 5.23, "optical_permittivity_zz": 5.128, "gap_ev": {"r2scan": 2.881, "hse06": 3.825, "dielectric_dependent_pbe0": 4.123, "dielectric_dependent_pbe0_with_vibrations": 3.843}, "cations": {"Hf": {"anions_around": 6.0, "median_bond_angstrom": 2.121}, "Ti": {"anions_around": 5.154, "median_bond_angstrom": 1.925}}, "largest_force_left_ev_angstrom": 0.04, "structure_from_learned_potential": {"lattice_angstrom": [[11.063, 0.0, 0.0], [0.0, 11.063, 0.0], [0.0, 0.0, 11.063]], "sites_fractional": [["Hf", 0.2064, 0.2674, 0.8978], ["Hf", 0.8383, 0.8945, 0.6848], ["O", 0.7518, 0.1216, 0.4403], ["O", 0.3044, 0.0891, 0.2615], ["O", 0.2066, 0.8433, 0.8959], ["O", 0.9222, 0.8863, 0.842], ["N", 0.9699, 0.2986, 0.0234], ["Ti", 0.0853, 0.3902, 0.0991], ["O", 0.7963, 0.6191, 0.2601], ["Ti", 0.5706, 0.8765, 0.3766], ["Hf", 0.5365, 0.8958, 0.7048], ["O", 0.1713, 0.6626, 0.4187], ["Ti", 0.7118, 0.0633, 0.0356], ["Ti", 0.64, 0.4147, 0.8051], ["Hf", 0.1349, 0.5846, 0.5834], ["Ti", 0.9654, 0.9193, 0.1567], ["O", 0.1003, 0.758, 0.6184], ["O", 0.2281, 0.1572, 0.5999], ["O", 0.316, 0.3502, 0.3569], ["N", 0.8062, 0.1317, 0.9158], ["O", 0.8409, 0.3108, 0.6086], ["Hf", 0.3275, 0.7483, 0.9919], ["Ti", 0.9051, 0.0583, 0.4357], ["O", 0.9957, 0.5277, 0.7024], ["Ti", 0.9873, 0.439, 0.8581], ["O", 0.4809, 0.2, 0.4403], ["N", 0.7054, 0.1943, 0.1394], ["Ti", 0.0789, 0.1608, 0.6766], ["O", 0.9578, 0.7337, 0.3876], ["O", 0.9678, 0.7466, 0.133], ["O", 0.1213, 0.8615, 0.27], ["O", 0.4314, 0.0609, 0.7058], ["O", 0.9463, 0.0247, 0.2846], ["O", 0.7274, 0.6993, 0.0279], ["Ti", 0.8073, 0.2999, 0.0118], ["O", 0.0173, 0.1793, 0.4881], ["Ti", 0.6656, 0.6668, 0.6981], ["Ti", 0.4748, 0.3838, 0.4123], ["O", 0.8129, 0.3478, 0.8434], ["O", 0.5187, 0.4249, 0.5583], ["N", 0.5286, 0.544, 0.7661], ["N", 0.6779, 0.8002, 0.7992], ["Ti", 0.4505, 0.5811, 0.579], ["Ti", 0.2721, 0.9251, 0.2883], ["O", 0.5528, 0.1192, 0.9513], ["O", 0.4554, 0.8327, 0.8692], ["O", 0.7874, 0.533, 0.4623], ["Ti", 0.6016, 0.7924, 0.9677], ["O", 0.4902, 0.7172, 0.0752], ["O", 0.0757, 0.3041, 0.7546], ["O", 0.1133, 0.2868, 0.2595], ["O", 0.692, 0.0094, 0.687], ["O", 0.5909, 0.9323, 0.0538], ["Ti", 0.796, 0.7133, 0.4104], ["O", 0.4007, 0.827, 0.3123], ["Ti", 0.2034, 0.9906, 0.9549], ["Ti", 0.7704, 0.4526, 0.3051], ["O", 0.3194, 0.5901, 0.9226], ["N", 0.5347, 0.7289, 0.6077], ["N", 0.5996, 0.2636, 0.7408], ["Ti", 0.4714, 0.1885, 0.8182], ["O", 0.2643, 0.6754, 0.1654], ["N", 0.3618, 0.3212, 0.8233], ["Hf", 0.7719, 0.1862, 0.7318], ["O", 0.6095, 0.3777, 0.9678], ["O", 0.0254, 0.5183, 0.1913], ["O", 0.0358, 0.451, 0.4894], ["O", 0.7607, 0.4381, 0.1293], ["O", 0.2398, 0.3044, 0.0809], ["Hf", 0.444, 0.6516, 0.2478], ["Ti", 0.9561, 0.0397, 0.8816], ["Ti", 0.0238, 0.3161, 0.3948], ["Ti", 0.8495, 0.6197, 0.0901], ["O", 0.0593, 0.9986, 0.0427], ["N", 0.3001, 0.5526, 0.6537], ["O", 0.7961, 0.7327, 0.5922], ["O", 0.7368, 0.8724, 0.4009], ["N", 0.9265, 0.0804, 0.7109], ["N", 0.957, 0.929, 0.53], ["O", 0.4791, 0.4893, 0.1668], ["O", 0.4225, 0.5574, 0.407], ["O", 0.2408, 0.9494, 0.4555], ["Ti", 0.0851, 0.8366, 0.4784], ["Hf", 0.4497, 0.0578, 0.0954], ["Hf", 0.6335, 0.1713, 0.321], ["Ti", 0.8683, 0.4658, 0.5972], ["N", 0.622, 0.3663, 0.3183], ["O", 0.7523, 0.5152, 0.7083], ["O", 0.827, 0.949, 0.0858], ["O", 0.5006, 0.9452, 0.5161], ["N", 0.127, 0.0925, 0.8364], ["O", 0.5952, 0.715, 0.3318], ["Ti", 0.3686, 0.495, 0.8034], ["Hf", 0.0999, 0.6706, 0.2512], ["N", 0.1304, 0.4418, 0.938], ["O", 0.3171, 0.9237, 0.0976], ["Hf", 0.3691, 0.081, 0.5284], ["O", 0.4611, 0.2347, 0.1684], ["Ti", 0.2842, 0.254, 0.2343], ["Ti", 0.5757, 0.368, 0.1307], ["O", 0.5513, 0.0126, 0.2708], ["O", 0.3253, 0.1152, 0.9644], ["O", 0.9068, 0.5493, 0.9541], ["O", 0.8769, 0.3302, 0.3307]]}, "structure_after_r2scan": {"lattice_angstrom": [[11.193, -0.152, 0.086], [-0.152, 11.158, 0.069], [0.086, 0.069, 10.812]], "sites_fractional": [["Hf", 0.2117, 0.2695, 0.8982], ["Hf", 0.8372, 0.8971, 0.6896], ["O", 0.7565, 0.1146, 0.4402], ["O", 0.3088, 0.0851, 0.2688], ["O", 0.2064, 0.8515, 0.8883], ["O", 0.9171, 0.8914, 0.8497], ["N", 0.965, 0.3043, 0.0286], ["Ti", 0.0884, 0.3862, 0.1056], ["O", 0.796, 0.6189, 0.262], ["Ti", 0.5665, 0.8628, 0.3733], ["Hf", 0.5388, 0.8988, 0.6961], ["O", 0.1733, 0.6615, 0.4167], ["Ti", 0.7122, 0.059, 0.0426], ["Ti", 0.6383, 0.4158, 0.8013], ["Hf", 0.1393, 0.5878, 0.5862], ["Ti", 0.9634, 0.9152, 0.1619], ["O", 0.1021, 0.7569, 0.6217], ["O", 0.2299, 0.1578, 0.5982], ["O", 0.3184, 0.3424, 0.3616], ["N", 0.8057, 0.1307, 0.9197], ["O", 0.8421, 0.3152, 0.6077], ["Hf", 0.3229, 0.7526, 0.9807], ["Ti", 0.9126, 0.0641, 0.4385], ["O", 0.9984, 0.5278, 0.7074], ["Ti", 0.9914, 0.4364, 0.8658], ["O", 0.4841, 0.1973, 0.4455], ["N", 0.704, 0.1926, 0.1427], ["Ti", 0.0818, 0.167, 0.6758], ["O", 0.9624, 0.7355, 0.3896], ["O", 0.9646, 0.7431, 0.1333], ["O", 0.1202, 0.8604, 0.2687], ["O", 0.4326, 0.0603, 0.7045], ["O", 0.9574, 0.0266, 0.287], ["O", 0.7223, 0.7003, 0.0218], ["Ti", 0.8043, 0.2984, 0.0143], ["O", 0.0181, 0.1898, 0.4902], ["Ti", 0.6673, 0.6688, 0.6948], ["Ti", 0.4767, 0.3778, 0.4157], ["O", 0.8102, 0.3473, 0.8441], ["O", 0.5237, 0.4285, 0.5602], ["N", 0.5308, 0.5492, 0.7642], ["N", 0.6766, 0.8029, 0.7929], ["Ti", 0.4562, 0.5831, 0.5698], ["Ti", 0.2714, 0.9194, 0.2865], ["O", 0.551, 0.1204, 0.9513], ["O", 0.4551, 0.8339, 0.859], ["O", 0.7894, 0.5336, 0.4663], ["Ti", 0.5971, 0.7912, 0.9634], ["O", 0.4813, 0.7129, 0.0645], ["O", 0.082, 0.3087, 0.7553], ["O", 0.1154, 0.2801, 0.2638], ["O", 0.6935, 0.0119, 0.6865], ["O", 0.5883, 0.9303, 0.0477], ["Ti", 0.8052, 0.7112, 0.4163], ["O", 0.3907, 0.8189, 0.3158], ["Ti", 0.2008, 0.9944, 0.9539], ["Ti", 0.7691, 0.4516, 0.3068], ["O", 0.3135, 0.5956, 0.913], ["N", 0.5488, 0.7296, 0.5887], ["N", 0.6024, 0.2636, 0.738], ["Ti", 0.472, 0.1896, 0.8158], ["O", 0.257, 0.6772, 0.1567], ["N", 0.3666, 0.323, 0.8206], ["Hf", 0.772, 0.1869, 0.7315], ["O", 0.6076, 0.3785, 0.9663], ["O", 0.0359, 0.5073, 0.2086], ["O", 0.0355, 0.4581, 0.4911], ["O", 0.7577, 0.4404, 0.1289], ["O", 0.2417, 0.3051, 0.0827], ["Hf", 0.4301, 0.6468, 0.2388], ["Ti", 0.9554, 0.0442, 0.8834], ["Ti", 0.0214, 0.3264, 0.3936], ["Ti", 0.8408, 0.6232, 0.0867], ["O", 0.0561, 0.9953, 0.0439], ["N", 0.3059, 0.5554, 0.6484], ["O", 0.807, 0.7323, 0.5969], ["O", 0.7297, 0.8574, 0.4003], ["N", 0.9269, 0.0861, 0.7122], ["N", 0.9585, 0.9324, 0.5319], ["O", 0.4736, 0.4845, 0.1636], ["O", 0.4244, 0.55, 0.4016], ["O", 0.2364, 0.9454, 0.4592], ["Ti", 0.0857, 0.8404, 0.4821], ["Hf", 0.4496, 0.0585, 0.0966], ["Hf", 0.6345, 0.1659, 0.3276], ["Ti", 0.8713, 0.4697, 0.6031], ["N", 0.6216, 0.3624, 0.32], ["O", 0.7537, 0.5204, 0.7146], ["O", 0.8226, 0.9488, 0.1024], ["O", 0.4909, 0.9413, 0.5134], ["N", 0.1269, 0.0978, 0.8375], ["O", 0.5813, 0.7168, 0.3027], ["Ti", 0.3717, 0.4979, 0.8001], ["Hf", 0.0975, 0.6689, 0.2505], ["N", 0.134, 0.4423, 0.9435], ["O", 0.3176, 0.9231, 0.0962], ["Hf", 0.3661, 0.0763, 0.5274], ["O", 0.4586, 0.2342, 0.1676], ["Ti", 0.285, 0.2485, 0.2375], ["Ti", 0.5717, 0.3684, 0.1335], ["O", 0.5524, 0.0094, 0.2708], ["O", 0.3225, 0.1184, 0.9669], ["O", 0.9116, 0.5489, 0.9594], ["O", 0.875, 0.3328, 0.3309]]}, "run_times": ["r²SCAN and HSE06 on the channel's crystal in our DFT code (8 atoms): 296 s on 16 vCPUs (Intel Xeon).", "melt and quench of the insulator on the channel with PET-MAD, 10 runs (268 atoms): 1,171 to 1,939 s each on 16 vCPUs (AMD EPYC).", "r²SCAN relaxation of the stack in our DFT code, 10 runs (268 atoms): 574 to 1,452 s each on 16 vCPUs (AMD EPYC, Intel Xeon).", "melt, quench and vibrations of the glass with PET-MAD, on its energy's gradient, 6 runs (104 atoms): 2,185 to 4,275 s each on 4 vCPUs (AMD EPYC, Intel Xeon).", "r²SCAN relaxation of the glass in our DFT code, 6 runs (104 atoms): 189 to 684 s each on 16 vCPUs (AMD EPYC).", "levels of the glass in our DFT code, once with HSE06 and twice with dielectric-dependent PBE0, 6 runs (104 atoms): 387 to 949 s each on 16 vCPUs (AMD EPYC, Intel Xeon)."]}